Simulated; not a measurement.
{"series": "A free film of polar orthorhombic (Pca2₁) Hf0.5Zr0.5O2 with (101) faces, 8 layers of cations thick, bare", "what_changes": "the strain", "about": "These values are gathered from the members' own records, and the series may have further members that aren't given here. A pair of members is compared in the methods that have both. The methods disagree on it if two put it in opposite orders, each by more than any stated margin, and it's otherwise too close to tell if one is within that margin. Signs are counted likewise. A percentage is null where the mean size is within the margin. Agreement between methods doesn't show that they're right.", "quantities": [{"quantity": "the film's energy over the compound's usual crystal, in meV per cation", "methods_and_checks": ["Single points, in VASP unless another code is named, on r²SCAN+rVV10 structures that the learned potential PET-MAD searched, at 0 K with static nuclei. One-shot HSE06 is HSE06's energy and levels on r²SCAN+rVV10's orbitals, without self-consistency. r²SCAN+rVV10's bare surface energies, as means over Wulff shapes, against 17 measured on oxides, nearly all by calorimetry on powders: 28% off on average (our mark is 25%), and 7 are too large in size; the changes between them are 79% off (mark 50%), and 37 of 49 go the right way. This missed our marks. The measurements disagree too: monoclinic ZrO2 has 3.45 J/m² by its heat of solution (Radha et al., 2009), and 1.93 by that of adsorbing water (Drazin and Castro, 2015). r²SCAN+rVV10's shifts of the outer atoms, against 18 from diffraction on TiO2, Al2O3, MgO and ZnO: 64% off on average (our mark is 40%), and 12 are too large in size; 16 of 18 have the right sign. This missed our marks. A search with twice the effort, from another seed, found a lower form, by over 0.02 J/m², in 0 of 40 bare films that keep their phase. The largest gain was 0.00 J/m², or 0% of their mean surface energy. The records give the forms so found, but a film with no such start may have missed as much."], "members": [{"member": "at -3% biaxial strain", "note": "A film that we count as having left this phase is 0.17 J/m² lower in r²SCAN+rVV10. Its faces have over 11 μC/cm² of uncancelled charge. Any faces with which it leaves its phase are passed over, so its faces needn't be those that it has at other thicknesses.", "r²SCAN+rVV10": 730.3, "r²SCAN": 681.1, "PBEsol": 635.0, "LDA": 668.7, "one-shot HSE06": 643.8, "HSE06": 642.5}, {"member": "at -1.5% biaxial strain", "note": "A film that we count as having left this phase is 0.16 J/m² lower in r²SCAN+rVV10. Its faces have over 11 μC/cm² of uncancelled charge. Any faces with which it leaves its phase are passed over, so its faces needn't be those that it has at other thicknesses.", "r²SCAN+rVV10": 688.3, "r²SCAN": 635.4, "PBEsol": 597.1, "LDA": 642.6, "one-shot HSE06": 603.9, "HSE06": 602.6}, {"member": "at its crystal's own lattice", "note": "A film that we count as having left this phase is 0.21 J/m² lower in r²SCAN+rVV10. Its faces have over 11 μC/cm² of uncancelled charge. Any faces with which it leaves its phase are passed over, so its faces needn't be those that it has at other thicknesses.", "r²SCAN+rVV10": 672.4, "r²SCAN": 614.8, "PBEsol": 581.2, "LDA": 633.6, "one-shot HSE06": 583.9, "HSE06": 582.1}, {"member": "at +1.5% biaxial strain", "note": "A film that we count as having left this phase is 0.18 J/m² lower in r²SCAN+rVV10. Its faces have over 11 μC/cm² of uncancelled charge. Any faces with which it leaves its phase are passed over, so its faces needn't be those that it has at other thicknesses.", "r²SCAN+rVV10": 676.7, "r²SCAN": 614.4, "PBEsol": 585.0, "LDA": 649.6, "one-shot HSE06": 586.4, "HSE06": 584.7}, {"member": "at +3% biaxial strain", "note": "A film that we count as having left this phase is 0.12 J/m² lower in r²SCAN+rVV10. Its faces have over 11 μC/cm² of uncancelled charge. Any faces with which it leaves its phase are passed over, so its faces needn't be those that it has at other thicknesses. It may be partway to the tetragonal (P4₂/nmc) phase, whose crystal, turned and evenly strained, fits its middle better than its own does: the atoms are a root-mean-square 0.30 Å off, against 0.33.", "r²SCAN+rVV10": 707.7, "r²SCAN": 640.6, "PBEsol": 610.9, "LDA": 685.3, "one-shot HSE06": 611.8, "HSE06": 610.2}, {"member": "with its lattice free", "note": "It has left its phase, as it was cut, and its middle fits the monoclinic (P2₁/c) crystal.", "r²SCAN+rVV10": 459.8, "r²SCAN": 400.9, "PBEsol": 367.0, "LDA": 419.6, "one-shot HSE06": 367.8, "HSE06": 366.9}], "agreement": {"margin": 3.0, "all methods": {"on_each_member's_sign": {"agree": 6, "disagree": 0}, "on_each_pair's_order": {"agree": 12, "disagree": 2, "too_close_to_tell": 1}}, "r²SCAN against r²SCAN+rVV10": {"on_each_member's_sign": {"agree": 6, "disagree": 0}, "on_each_pair's_order": {"agree": 14, "disagree": 0, "too_close_to_tell": 1}, "mean_difference": -58.0, "mean_absolute_difference_as_percent_of_the_mean_size": 8.8, "mean_absolute_difference_in_changes_between_members_as_percent_of_their_mean_size": 8.1}, "PBEsol against r²SCAN+rVV10": {"on_each_member's_sign": {"agree": 6, "disagree": 0}, "on_each_pair's_order": {"agree": 15, "disagree": 0}, "mean_difference": -93.2, "mean_absolute_difference_as_percent_of_the_mean_size": 14.2, "mean_absolute_difference_in_changes_between_members_as_percent_of_their_mean_size": 2.8}, "LDA against r²SCAN+rVV10": {"on_each_member's_sign": {"agree": 6, "disagree": 0}, "on_each_pair's_order": {"agree": 13, "disagree": 2}, "mean_difference": -39.3, "mean_absolute_difference_as_percent_of_the_mean_size": 6.0, "mean_absolute_difference_in_changes_between_members_as_percent_of_their_mean_size": 17.2}, "one-shot HSE06 against r²SCAN+rVV10": {"on_each_member's_sign": {"agree": 6, "disagree": 0}, "on_each_pair's_order": {"agree": 14, "disagree": 0, "too_close_to_tell": 1}, "mean_difference": -89.6, "mean_absolute_difference_as_percent_of_the_mean_size": 13.7, "mean_absolute_difference_in_changes_between_members_as_percent_of_their_mean_size": 5.2}, "HSE06 against r²SCAN+rVV10": {"on_each_member's_sign": {"agree": 6, "disagree": 0}, "on_each_pair's_order": {"agree": 14, "disagree": 0, "too_close_to_tell": 1}, "mean_difference": -91.0, "mean_absolute_difference_as_percent_of_the_mean_size": 13.9, "mean_absolute_difference_in_changes_between_members_as_percent_of_their_mean_size": 5.2}}}, {"quantity": "the film's gap, in eV", "methods_and_checks": ["Single points, in VASP unless another code is named, on r²SCAN+rVV10 structures that the learned potential PET-MAD searched, at 0 K with static nuclei. One-shot HSE06 is HSE06's energy and levels on r²SCAN+rVV10's orbitals, without self-consistency. The crystals' ionisation energies in HSE06, one-shot or self-consistent, against 9 from photoemission on oxides and GaN: 7% off on average (our mark is 10%), and 3 are too large in size; the changes between them are 71% off (mark 50%), and 24 of 27 go the right way. This missed our marks. A search with twice the effort, from another seed, found a lower form, by over 0.02 J/m², in 0 of 40 bare films that keep their phase. The largest gain was 0.00 J/m², or 0% of their mean surface energy. The records give the forms so found, but a film with no such start may have missed as much. One-shot gaps are wider than self-consistent ones by 10% in TiO2, 32% in CeO2, and within 5% of them in our other compounds that had both."], "members": [{"member": "at -3% biaxial strain", "note": "A film that we count as having left this phase is 0.17 J/m² lower in r²SCAN+rVV10. Its faces have over 11 μC/cm² of uncancelled charge. Any faces with which it leaves its phase are passed over, so its faces needn't be those that it has at other thicknesses.", "r²SCAN+rVV10": 2.62, "one-shot HSE06": 3.82, "HSE06": 3.54}, {"member": "at -1.5% biaxial strain", "note": "A film that we count as having left this phase is 0.16 J/m² lower in r²SCAN+rVV10. Its faces have over 11 μC/cm² of uncancelled charge. Any faces with which it leaves its phase are passed over, so its faces needn't be those that it has at other thicknesses.", "r²SCAN+rVV10": 2.55, "one-shot HSE06": 3.66, "HSE06": 3.39}, {"member": "at its crystal's own lattice", "note": "A film that we count as having left this phase is 0.21 J/m² lower in r²SCAN+rVV10. Its faces have over 11 μC/cm² of uncancelled charge. Any faces with which it leaves its phase are passed over, so its faces needn't be those that it has at other thicknesses.", "r²SCAN+rVV10": 2.74, "one-shot HSE06": 3.89, "HSE06": 3.61}, {"member": "at +1.5% biaxial strain", "note": "A film that we count as having left this phase is 0.18 J/m² lower in r²SCAN+rVV10. Its faces have over 11 μC/cm² of uncancelled charge. Any faces with which it leaves its phase are passed over, so its faces needn't be those that it has at other thicknesses.", "r²SCAN+rVV10": 3.19, "one-shot HSE06": 4.37, "HSE06": 4.11}, {"member": "at +3% biaxial strain", "note": "A film that we count as having left this phase is 0.12 J/m² lower in r²SCAN+rVV10. Its faces have over 11 μC/cm² of uncancelled charge. Any faces with which it leaves its phase are passed over, so its faces needn't be those that it has at other thicknesses. It may be partway to the tetragonal (P4₂/nmc) phase, whose crystal, turned and evenly strained, fits its middle better than its own does: the atoms are a root-mean-square 0.30 Å off, against 0.33.", "r²SCAN+rVV10": 3.44, "one-shot HSE06": 4.62, "HSE06": 4.43}, {"member": "with its lattice free", "note": "It has left its phase, as it was cut, and its middle fits the monoclinic (P2₁/c) crystal.", "r²SCAN+rVV10": 4.16, "one-shot HSE06": 5.39, "HSE06": 5.3}], "agreement": {"margin": 0.05, "all methods": {"on_each_member's_sign": {"agree": 6, "disagree": 0}, "on_each_pair's_order": {"agree": 15, "disagree": 0}}, "one-shot HSE06 against r²SCAN+rVV10": {"on_each_member's_sign": {"agree": 6, "disagree": 0}, "on_each_pair's_order": {"agree": 15, "disagree": 0}, "mean_difference": 1.18, "mean_absolute_difference_as_percent_of_the_mean_size": 37.7, "mean_absolute_difference_in_changes_between_members_as_percent_of_their_mean_size": 6.8}, "HSE06 against r²SCAN+rVV10": {"on_each_member's_sign": {"agree": 6, "disagree": 0}, "on_each_pair's_order": {"agree": 15, "disagree": 0}, "mean_difference": 0.947, "mean_absolute_difference_as_percent_of_the_mean_size": 30.4, "mean_absolute_difference_in_changes_between_members_as_percent_of_their_mean_size": 17.0}}}, {"quantity": "the vacuum's level beside the polarisation's negative face, over that beside its positive one, in eV", "methods_and_checks": ["Single points, in VASP unless another code is named, on r²SCAN+rVV10 structures that the learned potential PET-MAD searched, at 0 K with static nuclei. One-shot HSE06 is HSE06's energy and levels on r²SCAN+rVV10's orbitals, without self-consistency. It hasn't been checked against measurements. A search with twice the effort, from another seed, found a lower form, by over 0.02 J/m², in 0 of 40 bare films that keep their phase. The largest gain was 0.00 J/m², or 0% of their mean surface energy. The records give the forms so found, but a film with no such start may have missed as much."], "members": [{"member": "at -3% biaxial strain", "note": "A film that we count as having left this phase is 0.17 J/m² lower in r²SCAN+rVV10. Its faces have over 11 μC/cm² of uncancelled charge. Any faces with which it leaves its phase are passed over, so its faces needn't be those that it has at other thicknesses.", "r²SCAN+rVV10": 2.49, "r²SCAN": 2.5, "PBEsol": 2.27, "LDA": 2.28}, {"member": "at -1.5% biaxial strain", "note": "A film that we count as having left this phase is 0.16 J/m² lower in r²SCAN+rVV10. Its faces have over 11 μC/cm² of uncancelled charge. Any faces with which it leaves its phase are passed over, so its faces needn't be those that it has at other thicknesses.", "r²SCAN+rVV10": 2.58, "r²SCAN": 2.58, "PBEsol": 2.35, "LDA": 2.36}, {"member": "at its crystal's own lattice", "note": "A film that we count as having left this phase is 0.21 J/m² lower in r²SCAN+rVV10. Its faces have over 11 μC/cm² of uncancelled charge. Any faces with which it leaves its phase are passed over, so its faces needn't be those that it has at other thicknesses.", "r²SCAN+rVV10": 2.12, "r²SCAN": 2.13, "PBEsol": 1.96, "LDA": 1.95}, {"member": "at +1.5% biaxial strain", "note": "A film that we count as having left this phase is 0.18 J/m² lower in r²SCAN+rVV10. Its faces have over 11 μC/cm² of uncancelled charge. Any faces with which it leaves its phase are passed over, so its faces needn't be those that it has at other thicknesses.", "r²SCAN+rVV10": 1.64, "r²SCAN": 1.65, "PBEsol": 1.51, "LDA": 1.5}, {"member": "at +3% biaxial strain", "note": "A film that we count as having left this phase is 0.12 J/m² lower in r²SCAN+rVV10. Its faces have over 11 μC/cm² of uncancelled charge. Any faces with which it leaves its phase are passed over, so its faces needn't be those that it has at other thicknesses. It may be partway to the tetragonal (P4₂/nmc) phase, whose crystal, turned and evenly strained, fits its middle better than its own does: the atoms are a root-mean-square 0.30 Å off, against 0.33.", "r²SCAN+rVV10": 1.07, "r²SCAN": 1.08, "PBEsol": 0.97, "LDA": 0.97}, {"member": "with its lattice free", "note": "It has left its phase, as it was cut, and its middle fits the monoclinic (P2₁/c) crystal.", "r²SCAN+rVV10": -0.2, "r²SCAN": -0.2, "PBEsol": -0.18, "LDA": -0.16}], "agreement": {"margin": 0.05, "all methods": {"on_each_member's_sign": {"agree": 6, "disagree": 0}, "on_each_pair's_order": {"agree": 15, "disagree": 0}}, "r²SCAN against r²SCAN+rVV10": {"on_each_member's_sign": {"agree": 6, "disagree": 0}, "on_each_pair's_order": {"agree": 15, "disagree": 0}, "mean_difference": 0.00667, "mean_absolute_difference_as_percent_of_the_mean_size": 0.4, "mean_absolute_difference_in_changes_between_members_as_percent_of_their_mean_size": 0.4}, "PBEsol against r²SCAN+rVV10": {"on_each_member's_sign": {"agree": 6, "disagree": 0}, "on_each_pair's_order": {"agree": 15, "disagree": 0}, "mean_difference": -0.137, "mean_absolute_difference_as_percent_of_the_mean_size": 8.5, "mean_absolute_difference_in_changes_between_members_as_percent_of_their_mean_size": 8.8}, "LDA against r²SCAN+rVV10": {"on_each_member's_sign": {"agree": 6, "disagree": 0}, "on_each_pair's_order": {"agree": 15, "disagree": 0}, "mean_difference": -0.133, "mean_absolute_difference_as_percent_of_the_mean_size": 8.7, "mean_absolute_difference_in_changes_between_members_as_percent_of_their_mean_size": 8.9}}}, {"quantity": "the polar shift in the film's middle, as a percentage of the crystal's", "methods_and_checks": ["Single points, in VASP unless another code is named, on r²SCAN+rVV10 structures that the learned potential PET-MAD searched, at 0 K with static nuclei. One-shot HSE06 is HSE06's energy and levels on r²SCAN+rVV10's orbitals, without self-consistency. It hasn't been checked against measurements. A search with twice the effort, from another seed, found a lower form, by over 0.02 J/m², in 0 of 40 bare films that keep their phase. The largest gain was 0.00 J/m², or 0% of their mean surface energy. The records give the forms so found, but a film with no such start may have missed as much."], "members": [{"member": "at -3% biaxial strain", "note": "A film that we count as having left this phase is 0.17 J/m² lower in r²SCAN+rVV10. Its faces have over 11 μC/cm² of uncancelled charge. Any faces with which it leaves its phase are passed over, so its faces needn't be those that it has at other thicknesses.", "r²SCAN+rVV10": 60.0}, {"member": "at -1.5% biaxial strain", "note": "A film that we count as having left this phase is 0.16 J/m² lower in r²SCAN+rVV10. Its faces have over 11 μC/cm² of uncancelled charge. Any faces with which it leaves its phase are passed over, so its faces needn't be those that it has at other thicknesses.", "r²SCAN+rVV10": 65.0}, {"member": "at its crystal's own lattice", "note": "A film that we count as having left this phase is 0.21 J/m² lower in r²SCAN+rVV10. Its faces have over 11 μC/cm² of uncancelled charge. Any faces with which it leaves its phase are passed over, so its faces needn't be those that it has at other thicknesses.", "r²SCAN+rVV10": 52.0}, {"member": "at +1.5% biaxial strain", "note": "A film that we count as having left this phase is 0.18 J/m² lower in r²SCAN+rVV10. Its faces have over 11 μC/cm² of uncancelled charge. Any faces with which it leaves its phase are passed over, so its faces needn't be those that it has at other thicknesses.", "r²SCAN+rVV10": 45.0}, {"member": "at +3% biaxial strain", "note": "A film that we count as having left this phase is 0.12 J/m² lower in r²SCAN+rVV10. Its faces have over 11 μC/cm² of uncancelled charge. Any faces with which it leaves its phase are passed over, so its faces needn't be those that it has at other thicknesses. It may be partway to the tetragonal (P4₂/nmc) phase, whose crystal, turned and evenly strained, fits its middle better than its own does: the atoms are a root-mean-square 0.30 Å off, against 0.33.", "r²SCAN+rVV10": 39.0}, {"member": "with its lattice free", "note": "It has left its phase, as it was cut, and its middle fits the monoclinic (P2₁/c) crystal."}]}]}